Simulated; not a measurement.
{"formula": "CoC2O4·2H2O", "space_group": "C2/c", "property": "band gap and magnetic moments under pressure", "method": {"name": "r²SCAN+U+rVV10 (U = 2.3 eV on Co), from cells of slightly less and more volume with the shape and atoms relaxed, at 0 K", "program": "dft", "known_error": "In our tests of r²SCAN on nine mostly stiff crystals without moments, the gap's dE/d ln V was on average 1.0 eV from the measured one and its dE/dP 7 meV per GPa, though a soft crystal's error per GPa can be many times that, and those tests say nothing of a magnet's slopes."}, "notes": ["Its molecules, chains or layers are only weakly bound to one another, so the modulus, and any slope per GPa, is rough.", "The remaining notes are on the crystal's structure and ground state.", "In our tests on oxides, the gap in r²SCAN with a U missed measured ones by 0.5 eV on average, and was about as often too wide as too narrow.", "r²SCAN+U+rVV10 can choose the wrong magnetic order, or give one to a crystal that really has none."], "structure": {"cell": {"a": 11.061, "b": 5.441, "c": 9.382, "beta": 124.47}, "sites": [["Co", "4e", 0, 0.0605, 0.25], ["H", "8f", 0.1681, 0.1531, 0.1434], ["H", "8f", 0.2307, 0.3784, 0.6522], ["C", "8f", 0.0511, 0.4382, 0.8505], ["O", "8f", 0.0885, 0.3565, 0.4247], ["O", "8f", 0.0888, 0.2327, 0.9235], ["O", "8f", 0.1837, 0.0559, 0.2403]], "relaxed_in": "r²SCAN+U+rVV10 (U = 2.3 eV on Co)", "starting_structure": "a measured one from the Crystallography Open Database"}, "values": {"gap_slope_with_pressure_meV_per_GPa": -78.0, "gap_slope_with_log_volume_eV": 1.68, "least_direct_gap_slope_with_log_volume_eV": 1.63, "log_moment_slope_with_log_volume": 0.0, "hydrostatic_bulk_modulus_GPa": 21.6}, "ground_state": {"method": "r²SCAN+U+rVV10", "program": "dft", "energy_above_hull_meV_per_atom": 41, "band_gap_eV": 3.03, "magnetic_order": "antiferromagnetic"}, "notes_on_the_results": {"notes": ["With 2% less and more volume (steps of 0.02 in ln V), and the shape and atoms relaxed, in the same magnetic order, the pressure changes by +0.47 and −0.39 GPa, which is a bulk modulus of 21.6 GPa. Each 1% of volume changes a by 0.92%, b by 0.04% and c by 0.36%, and the angles too.", "The r²SCAN+U+rVV10 gap changes by −33 meV when squeezed and by +34 meV when stretched, so dE/d ln V is 1.68 eV and dE/dP is −78.0 meV per GPa.", "The least direct gap changes by −33 meV when squeezed and by +32 meV when stretched, so its dE/d ln V is 1.63 eV and its dE/dP is −75.6 meV per GPa.", "The integral of the spin density's size, which is 0.23 μB per atom, changes by 0.00% when squeezed and by 0.00% when stretched, so d ln m/d ln V is 0.00.", "The remaining notes are on the crystal's structure and ground state.", "Its volume ends 6% smaller than in the measured structure from which it began. The calculation leaves out thermal and zero-point expansion."]}, "run_times": {"this_property": ["r²SCAN+U+rVV10 relaxation in a fixed cell, 9 runs (52 atoms, 96 k-points, spin-polarised): from 3.1 min (2 steps) to 11 min (6 steps) on 16 vCPUs (AMD EPYC), summing to 65 min.", "r²SCAN+U+rVV10 single point with band energies, 3 runs (52 atoms, 96 k-points, bands at 79 k-points, spin-polarised): 2.1 to 2.8 min each on 16 vCPUs (AMD EPYC), summing to 7.2 min.", "Together these used 19 vCPU-hours."]}}